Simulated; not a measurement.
{"formula": "GdTaSi", "space_group": "P4/nmm", "property": "orbital make-up of the electronic states", "method": {"name": "r²SCAN, with Löwdin's projections of the states", "program": "our DFT code", "known_error": "In our tests on 61 crystals, our DFT code and VASP agreed within 0.05 eV on a centre and 1 point on a share nine times in ten, but another choice of orbitals often changes a share by 10 to 60% of itself, and typically moves a centre by 0.1 eV, or by 0.3 for an early metal's d and 0.7 for a metal's p."}, "notes": ["Our DFT code projects the states on free atoms' orbitals, made orthogonal by Löwdin's method, and our own script averages over energy, so counts and shares are approximate.", "A shell's centre is the mean energy of the middle 80% of its filled states, over all its element's atoms, and its marks are the means around their 10% and 90% points. Its count includes its share of the bonds, so a formally empty shell has one too.", "r²SCAN puts Gd's filled 4f states about 3 eV too high, and its empty ones too low.", "Energies are from the Fermi level, and states are counted down to −12 eV, or −17 for Gd 5d, Ta 5d and Si 3p. A shell may have gaps between its marks, so its centre is a mean and needn't be a level. Weight in a distant band can pull a mark far out, and the centre too.", "Densities of states are of both spins, and are converged to about 5%, except beside narrow peaks and in dips. Those at the Fermi level are averaged over about 0.1 eV, so beside a steep edge they take in its tail.", "The rest of the states lies in shells that aren't named, such as most elements' outer s, or in no orbital, as between the atoms. Most metals' empty p shells aren't projected on, so their neighbours' counts and shares take in part of that weight.", "The d shell of Gd is wide enough to take in part of the neighbours' states, so its weight in the filled states and at the Fermi level can be too high.", "These states are calculated without spin–orbit coupling, which would split Gd 4f and Ta 5d.", "The remaining notes are on the crystal's structure and ground state.", "r²SCAN can choose the wrong magnetic order in a metal."], "structure": {"origin_choice": 2, "cell": {"a": 3.985, "c": 7.942}, "sites": [["Gd", "2c", 0.25, 0.25, 0.3549], ["Ta", "2a", 0.75, 0.25, 0], ["Si", "2c", 0.25, 0.25, 0.7696]], "relaxed_in": "r²SCAN", "starting_structure": "a calculated one from the Alexandria database"}, "values": {"filled_shells": {"Gd 5d": {"electrons_per_atom": 2.2, "centre_eV": -1.89, "lower_mark_eV": -6.0, "upper_mark_eV": -0.5}, "Gd 4f": {"electrons_per_atom": 7.0, "centre_eV": -5.0, "lower_mark_eV": -5.1, "upper_mark_eV": -4.9}, "Ta 5d": {"electrons_per_atom": 4.0, "centre_eV": -1.94, "lower_mark_eV": -5.1, "upper_mark_eV": -0.5}, "Si 3p": {"electrons_per_atom": 3.0, "centre_eV": -2.53, "lower_mark_eV": -4.4, "upper_mark_eV": -0.8}}, "states_at_the_fermi_level_per_eV_per_atom": 0.25, "mean_states_per_eV_per_atom_in_ranges_from_the_fermi_level": {"−1.5 to 0 eV": 0.9, "−0.3 to 0 eV": 0.32, "0 to 0.3 eV": 0.23, "0 to 1.5 eV": 0.48}, "shares_at_the_fermi_level_percent": {"Ta 5d": 57, "Gd 5d": 30, "Si 3p": 6, "Gd 4f": 1, "the rest": 6}, "states_at_the_fermi_level_per_eV_per_atom_of_its_element": {"Gd 5d": 0.22, "Gd 4f": 0.005, "Ta 5d": 0.42, "Si 3p": 0.048}}, "ground_state": {"method": "r²SCAN", "program": "our DFT code", "energy_above_hull_meV_per_atom": 0, "magnetic_order": "ferromagnetic"}, "notes_on_the_results": {"notes": ["Within 1.5 eV of the Fermi level the density of states, per eV and atom and averaged over about 0.1 eV, is highest (1.22) at −1.20 eV. It stays above half of that from −1.53 to −0.33 eV, which reaches beyond those 1.5 eV. Within 1.5 eV of the Fermi level it is lowest (0.22) at +0.15 eV."]}, "run_times": {"this_property": ["Our DFT code, r²SCAN single point with density of states (6 atoms, 405 k-points, 2,601-point k-mesh for the density of states, spin-polarised): 76 s on 16 vCPUs (Intel Xeon)."]}}